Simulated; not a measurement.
{"material": "amorphous Ge₄₂Sb₂₃Se₃₅", "nominal_atomic_percent": {"Ge": 42.0, "Sb": 23.0, "Se": 35.0}, "how_its_cells_were_made": "A learned potential (a NEP) cooled 6 melts of about 100 atoms (starting temperature 1200 K) at 0.7 K/ps, under 0.3 GPa, and another, PET-MAD, annealed them. VASP, in r²SCAN+rVV10 without spin, then relaxed each glass's atoms and volume at 0 K. The melts were cooled under a load, which was chosen to bring six trial glasses near their measured densities. So fast a quench leaves more disorder than a real glass has, and the composition may really crystallise or unmix.", "cell": "Number 6 of 6. One cell's values scatter about the glass's.", "atoms_in_the_cell": {"Ge": 43, "Sb": 24, "Se": 36}, "structure": {"method": "A learned potential's quench, last relaxed in r²SCAN+rVV10 by our DFT code.", "cubic_cell_side_angstrom": 14.16, "positions_angstrom": {"Ge": [[10.69, 7.26, 9.85], [10.74, 12.89, 11.17], [13.78, 3.23, 9.23], [1.47, 11.87, 12.62], [5.83, 10.84, 7.68], [12.5, 14.11, 7.77], [7.06, 2.99, 4.13], [5.37, 0.87, 9.68], [7.58, 0.1, 10.56], [4.54, 14.09, 7.47], [4.84, 7.8, 12.88], [9.73, 5.32, 8.6], [1.6, 11.57, 6.62], [2.23, 4.81, 13.73], [0.16, 1.7, 2.79], [6.75, 3.54, 7.68], [4.82, 10.32, 5.43], [5.58, 11.32, 13.26], [4.71, 5.55, 13.91], [5.29, 2.02, 13.56], [2.87, 9.44, 9.87], [3.38, 11.97, 0.09], [13.54, 12.39, 9.24], [11.89, 1.69, 9.37], [1.26, 9.51, 11.78], [0.68, 13.4, 2.24], [12.78, 9.5, 0.5], [14.12, 3.99, 11.5], [6.85, 5.12, 1.19], [4.78, 8.79, 2.07], [13.18, 5.18, 7.89], [8.72, 6.48, 13.37], [8.49, 9.7, 11.58], [2.67, 10.11, 1.61], [2.33, 5.08, 3.62], [8.13, 6.44, 3.12], [0.2, 0.76, 6.34], [11.0, 6.67, 12.25], [1.25, 13.25, 4.79], [6.4, 13.94, 2.25], [9.73, 2.91, 9.29], [7.29, 13.09, 12.78], [7.13, 3.61, 12.33]], "Sb": [[10.53, 6.62, 1.74], [12.95, 10.84, 4.2], [13.4, 12.25, 14.14], [3.73, 0.02, 4.24], [1.76, 2.34, 7.85], [3.22, 11.98, 8.76], [1.22, 4.77, 6.31], [1.44, 13.59, 10.46], [10.85, 11.9, 2.42], [13.17, 3.2, 0.95], [3.12, 0.17, 1.32], [8.73, 11.67, 4.31], [5.19, 8.14, 10.26], [6.16, 10.8, 10.69], [1.58, 8.12, 7.86], [7.68, 8.9, 7.42], [12.57, 6.67, 3.73], [0.1, 8.72, 2.61], [10.52, 1.31, 4.77], [8.95, 8.83, 4.78], [9.82, 9.71, 9.12], [1.09, 2.34, 13.31], [0.47, 5.56, 1.65], [6.69, 9.13, 0.18]], "Se": [[12.96, 8.12, 12.69], [9.44, 11.85, 12.93], [10.97, 13.27, 6.16], [13.01, 7.2, 9.14], [5.35, 3.33, 5.78], [5.4, 3.28, 9.64], [8.87, 2.03, 11.4], [13.81, 10.63, 7.65], [12.29, 11.12, 10.85], [1.55, 5.75, 11.61], [5.75, 3.16, 2.19], [8.42, 1.87, 7.58], [9.3, 13.13, 9.31], [7.46, 0.79, 0.14], [10.47, 9.21, 1.19], [12.12, 0.65, 11.55], [7.75, 0.7, 4.25], [8.81, 4.05, 14.14], [2.56, 8.5, 13.62], [3.04, 5.98, 7.74], [11.81, 4.38, 12.09], [4.32, 11.69, 3.57], [2.44, 9.49, 5.67], [7.57, 5.76, 7.66], [11.56, 8.88, 5.36], [9.0, 4.32, 4.13], [5.68, 8.4, 4.32], [4.34, 0.44, 11.82], [7.55, 11.75, 1.99], [11.15, 4.9, 6.68], [13.19, 2.34, 4.91], [11.09, 0.38, 2.44], [2.31, 2.63, 3.47], [7.51, 5.76, 11.31], [4.25, 6.42, 2.01], [6.67, 12.98, 7.08]]}}, "density": {"method": "The volume that VASP's r²SCAN+rVV10 gave after the learned potential's quench.", "known_error": "It was about 4% under the measured density in 32 chalcogenide glasses and films.", "g_per_cm3": 5.2}, "thermal_conductivity": {"method": "Calculated by the harmonic theory of Allen and Feldman, in r²SCAN+rVV10 without spin, by our plane-wave PAW DFT code. That relaxed the cell's atoms again at its volume, to 0.003 eV/Å, and found its force constants by perturbation theory, at 300 eV and Γ. They were interpolated to 4×4×4 wavevectors. The long-ranged forces of the Born charges are left out in this cell, where the filled and empty levels at that k-point, which may be a defect's, lie within 0.5 eV, and the levels there are smeared by 0.05 eV. A mode's diffusivity sums its couplings to the others by the heat flux, and we gave that sum's delta function a Gaussian's standard deviation of 0.39 meV, which is four spacings of the lower half of the modes. The modes have Bose–Einstein statistics, and the structure is frozen at every temperature. Anharmonicity, the long free paths of sound waves, any electrons' heat and a film's interfaces are left out.", "known_error": "It usually reads low, and it failed its check on changes. For about 35 chalcogenide glasses and films at room temperature, it gave a median of about 0.75 of the measured value, and 0.6 to 1.15 for eight in ten. Most bulk selenides read about 0.7, as did Ge₂Sb₂Te₅, the best-measured film, while one laboratory's films and two Te-rich glasses mostly read high. It followed the changes among bulk Ge–Ga–Se glasses, but among like tellurides it did worse than assuming none. Other temperatures are unchecked, and many such glasses soften or crystallise below 600 K.", "cautions": ["Some of these results are doubtful; see the notes after them."], "at_300_k_w_per_m_k": 0.184, "along_x_y_and_z_at_300_k_w_per_m_k": [0.172, 0.183, 0.199], "by_temperature_w_per_m_k": {"100 K": 0.167, "150 K": 0.177, "200 K": 0.181, "250 K": 0.183, "300 K": 0.184, "400 K": 0.186, "500 K": 0.186, "600 K": 0.187}, "notes_on_the_results": {"cautions": ["In this cell, some interpolated modes away from Γ are imaginary, and are left out."]}}, "run_times": ["r²SCAN+rVV10 relaxation, perturbation theory and Allen–Feldman sums in our DFT code (103 atoms): 1,029 s on 16 vCPUs (AMD EPYC)."]}